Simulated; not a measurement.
{"formula": "AgZnAlF6", "space_group": "P-31c", "property": "point defect", "of": {"defect": "Pm on Ag's site"}, "method": {"name": "HSE06 supercell at one k-point, with the atoms held where r²SCAN left them after a search in PBEsol, and corrected for its size, with the 4f electrons of Pm held in the core, as many as Pm³⁺ has", "program": "VASP 6.6.1, with our DFT code for the band gap and the permittivities, and pydefect 0.10.1 for the correction", "known_error": "This sort of defect wasn't checked systematically, but donors' levels deeper than 0.1 eV were 0.3 eV from measured ones on average, and anion vacancies' 0.5 eV; any level at which the 4f shell of Pm gains or loses an electron is missing, and so is any charge that needs one."}, "notes": ["Charges from +2 to 0 were calculated, in a supercell of 72 atoms whose images lie 10.2 Å apart. There, at one mean-value k-point, away from Γ, VASP relaxed nine defect structures with PBEsol, and then, with r²SCAN, the best at each charge that the defect held. A relaxation stops, often at its first step in the second functional, once it is predicted to gain under 4 meV more in the first or 8 meV in the second, and that gain is counted. One that runs out of steps may have up to 50 meV left. The size correction (after Kumagai and Oba) uses a static permittivity of 5.9 to 6.0 by axis.", "The remaining notes are on the crystal's structure and ground state.", "r²SCAN puts Cu's and Ag's filled d levels too high, so such a compound's gap is typically 1 to 2 eV too narrow, and can close."], "caution": "Some of these results are doubtful; see the notes after them.", "values": {"stable_charges": null, "transition_levels": null}, "structure": {"cell": {"a": 5.159, "c": 10.248}, "sites": [["Ag", "2b", 0, 0, 0], ["Zn", "2c", "1/3", "2/3", 0.25], ["Al", "2d", "2/3", "1/3", 0.25], ["F", "12i", 0.0313, 0.3894, 0.6501]], "relaxed_in": "r²SCAN", "starting_structure": "a calculated one from the Alexandria database"}, "ground_state": {"method": "r²SCAN", "program": "our DFT code", "energy_above_hull_meV_per_atom": 32, "magnetic_order": "none"}, "notes_on_the_results": {"notes": ["VASP then ran HSE06 on two of the defect's structures and on the perfect cell, with the atoms held. Those are the states that were stable in r²SCAN or might become so, and the hybrid hasn't tested any other charge. The valence-band top is the perfect cell's highest level, moved by r²SCAN's step from its k-point to the true top, and the gap of 4.6 eV is HSE06's by our DFT code.", "Its levels in HSE06 aren't settled, since not every run finished soundly.", "Counting from the valence-band top, the study from r²SCAN's energies, in the same gap, has (+2/+1) at 3.87 eV; (+1/0) not settled. That study's energy at a charge of +1 isn't plain r²SCAN's, whose self-interaction tends to spread a carrier. The trapped electron's energy is taken from its orbital, as calculated in the same structure without that carrier.", "These further numbers aren't settled. HSE06 has only a state at a charge of +2, and so no level."]}, "run_times": {"this_property": ["Our DFT code, r²SCAN single point, 2 runs (18 atoms): 7 s (48 k-points) and 13 s (196 k-points) on 4 vCPUs (AMD EPYC).", "Our DFT code, HSE06 single point with band energies (18 atoms, 32 k-points, bands at 2 k-points): 34 s on 16 vCPUs (Intel Xeon).", "Our DFT code, r²SCAN single point with band energies (18 atoms, 108 k-points, bands at 4 k-points): 12 s on 4 vCPUs (AMD EPYC).", "Our DFT code, r²SCAN DFPT Γ-point phonons, permittivity and Born charges with their ground state (18 atoms, 48 k-points, further k-points of its own for the field's response): 45 s on 16 vCPUs (AMD EPYC).", "pydefect, finite-size charge corrections, 11 runs: 2 to 4 s each on 4 vCPUs (AMD EPYC), summing to 30 s.", "Its runs, timed or not, include those on the perfect crystal, and the semilocal search for the defect's structures."]}}